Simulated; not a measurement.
{"formula": "Li2Nd2Si3", "space_group": "Cmcm", "property": "orbital make-up of the electronic states", "method": {"name": "r²SCAN, with Löwdin's projections of the states", "program": "our DFT code", "known_error": "In our tests on 61 crystals, our DFT code and VASP agreed within 0.05 eV on a centre and 1 point on a share nine times in ten, but another choice of orbitals often changes a share by 10 to 60% of itself, and typically moves a centre by 0.1 eV, or by 0.3 for an early metal's d and 0.7 for a metal's p."}, "notes": ["Our DFT code projects the states on free atoms' orbitals, made orthogonal by Löwdin's method, and our own script averages over energy, so counts and shares are approximate.", "A shell's centre is the mean energy of the middle 80% of its filled states, over all its element's atoms, and its marks are the means around their 10% and 90% points. Its count includes its share of the bonds, so a formally empty shell has one too.", "Energies are from the Fermi level, and states are counted down to −17 eV. A shell may have gaps between its marks, so its centre is a mean and needn't be a level. Weight in a distant band can pull a mark far out, and the centre too.", "Densities of states are of both spins, and are converged to about 5%, except beside narrow peaks and in dips. Those at the Fermi level are averaged over about 0.1 eV, so beside a steep edge they take in its tail.", "The rest of the states lies in shells that aren't named, such as most elements' outer s, or in no orbital, as between the atoms. Most metals' empty p shells aren't projected on, so their neighbours' counts and shares take in part of that weight.", "The d shell of Nd is wide enough to take in part of the neighbours' states, so its weight in the filled states and at the Fermi level can be too high.", "The remaining notes are on the crystal's structure and ground state.", "Nd is calculated as trivalent, with its 4f electrons held in the core, so their moment and levels are left out. Its PAW file is pslibrary's, regenerated with an added f projector that was set by agreement with VASP."], "values": {"filled_shells": {"Nd 5d": {"electrons_per_atom": 2.3, "centre_eV": -2.25, "lower_mark_eV": -6.6, "upper_mark_eV": -0.7}, "Si 3p": {"electrons_per_atom": 3.2, "centre_eV": -2.44, "lower_mark_eV": -5.5, "upper_mark_eV": -1.0}}, "states_at_the_fermi_level_per_eV_per_atom": 0.14, "mean_states_per_eV_per_atom_in_ranges_from_the_fermi_level": {"−1.5 to 0 eV": 0.44, "−0.3 to 0 eV": 0.12, "0 to 0.3 eV": 0.22, "0 to 1.5 eV": 0.32}, "shares_at_the_fermi_level_percent": {"Nd 5d": 54, "Si 3p": 37, "the rest": 9}, "states_at_the_fermi_level_per_eV_per_atom_of_its_element": {"Nd 5d": 0.26, "Si 3p": 0.12}}, "structure": {"cell": {"a": 4.412, "b": 18.525, "c": 6.825}, "sites": [["Li", "8f", 0, 0.1887, 0.0605], ["Nd", "4c", 0, 0.3416, 0.25], ["Nd", "4c", 0, 0.5525, 0.25], ["Si", "4c", 0, 0.7197, 0.25], ["Si", "8f", 0, 0.0574, 0.5759]], "relaxed_in": "r²SCAN", "starting_structure": "a calculated one from the Materials Project"}, "ground_state": {"method": "r²SCAN", "program": "our DFT code", "energy_above_hull_meV_per_atom": 0, "magnetic_order_without_4f_moments": "none"}, "notes_on_the_results": {"notes": ["Within 1.5 eV of the Fermi level the density of states, per eV and atom and averaged over about 0.1 eV, is highest (0.87) at the lower end of that range. Within 1.5 eV of the Fermi level it is lowest (0.11) at −0.05 eV."]}, "run_times": {"this_property": ["Our DFT code, r²SCAN single point with density of states (14 atoms, 320 k-points, 2,250-point k-mesh for the density of states): 41 s on 16 vCPUs (AMD EPYC)."]}}